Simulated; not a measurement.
{"formula": "Ti6PtSb", "space_group": "Pm-3", "property": "magnetic ground state among collinear orders", "method": {"name": "r²SCAN", "program": "dft", "known_error": "On metals with no moment on V to Ni or in an f shell in our tests, it told rightly whether a magnet has a net moment or is an antiferromagnet in 4 of 7, gave moments to 7 of 18 that have no magnetic order, and made weak magnets' moments several times too large. Its competing phases and elements may have used one too. Put on one zero, their energies agreed within 0.13 meV per atom in nine of ten, but about one magnetic run in fifty ended in another state."}, "notes": ["The moments are spins alone, and a site's is that within a sphere whose radius is about 0.4 of its atom's shortest bond.", "The values with spin–orbit coupling rest on a further run, with no atom moved and the spins started along c. All the others leave it out."], "caution": "Some of these results are doubtful; see the notes after them.", "structure": {"cell": {"a": 5.109}, "sites": [["Ti", "6f", 0.2396, 0, 0.5], ["Pt", "1a", 0, 0, 0], ["Sb", "1b", 0.5, 0.5, 0.5]], "relaxed_in": "r²SCAN", "starting_structure": "a calculated one from the Open Quantum Materials Database"}, "values": {"magnetic_order": "antiferromagnetic", "kind_of_order_is_decided_in_this_method": false, "net_moment_μB_per_formula_unit": 0.0, "site_moments_μB": {"Ti": [0.23, -0.23, 0.03, -0.03, 0.0]}, "with_spin_orbit": {"sizes_of_spin_moments_μB": {"Ti": {"from": 0.0, "to": 0.25}}}, "without_it_on_the_same_k_points": {"sizes_of_spin_moments_μB": {"Ti": {"from": 0.0, "to": 0.25}}}, "list_of_orders": [{"order": "the ground state's order (spins opposed in all of the Ti–Ti pairs at 2.66 Å)", "energy_meV_per_magnetic_atom": -2.2}, {"order": "no moments", "energy_meV_per_magnetic_atom": 0}]}, "ground_state": {"method": "r²SCAN", "program": "dft", "energy_above_hull_meV_per_atom": 5}, "notes_on_the_results": {"notes": ["By their coarse meshes of k-points, the list's energies can be several meV off.", "The magnetic order is undecided, since the lowest states are too close to rank with confidence. The values are for one of them. Spins are parallel out to 2.45 Å, and opposed in all of the Ti–Ti pairs at 2.66 Å. The spins form (110) layers 1.7 to 1.9 Å apart, two up and two down. Only some starts reach its moments, and DFT often gives such a metal moments that the real one lacks, so this one's may not be real.", "This is the lowest state found from 11 collinear starts. The list's distances and energies, per magnetic atom, are from rougher runs with fewer k-points, on the structure relaxed from parallel spins. With the two compared states relaxed and with the full k-points, this state lies 1.7 meV per magnetic atom below the state without moments. The atoms that count as magnetic here are 1/3 of the Ti."]}}